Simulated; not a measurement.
{"formula": "SrCu2GeSe4", "space_group": "Ama2", "property": "point defect", "of": {"defect": "N on Se's site", "site": ["Se", "4b", 0.25, 0.0522, 0.2451]}, "method": {"name": "HSE06 supercell at one k-point, with the atoms held where r²SCAN left them after a search in PBEsol, and corrected for its size", "program": "VASP 6.6.1, with our DFT code for the band gap and the permittivities, and pydefect 0.10.1 for the correction", "known_error": "Only two deep acceptors' levels were checked, which were 0.06 and 0.13 eV deeper than measured; it binds localised holes less deeply than our study in r²SCAN, by up to 2 eV in the widest gaps."}, "notes": ["Only the nearest neighbours are listed, so longer bonds may be left out.", "The remaining notes are on the crystal's structure and ground state.", "r²SCAN puts Cu's and Ag's filled d levels too high, so such a compound's gap is typically 0.6 to 1.1 eV too narrow, and can close."], "values": {"host_band_gap_eV": 1.7, "stable_charges": [0, -1], "further_charges_may_be_stable": true, "transition_levels": [{"charges": "0/-1", "above_valence_band_eV": 0.31, "below_conduction_band_eV": 1.39}]}, "structure": {"cell": {"a": 10.763, "b": 10.816, "c": 6.57}, "sites": [["Sr", "4a", 0, 0, 0], ["Cu", "8c", 0.1301, 0.2189, 0.4054], ["Ge", "4b", 0.25, 0.3536, 0.903], ["Se", "4b", 0.25, 0.0522, 0.2451], ["Se", "4b", 0.25, 0.3934, 0.2587], ["Se", "8c", 0.0765, 0.2471, 0.7589]], "relaxed_in": "r²SCAN", "starting_structure": "a calculated one from the Materials Project"}, "ground_state": {"method": "r²SCAN", "program": "our DFT code", "energy_above_hull_meV_per_atom": 12, "magnetic_order": "none"}, "notes_on_the_results": {"notes": ["Charges from +1 to −1 were calculated, in a supercell of 48 atoms whose images lie 10.8 Å apart. There, at one mean-value k-point, away from Γ, VASP relaxed ten defect structures with PBEsol, and then, with r²SCAN, the best at each charge that the defect held. A relaxation stops, often at its first step in the second functional, once it is predicted to gain under 4 meV more in the first or 8 meV in the second, and that gain is counted. One that runs out of steps may have up to 50 meV left. The size correction (after Kumagai and Oba) uses a static permittivity of 11.5 to 12.7 by axis. Of three sites it is on the one that is lowest at a charge of −1, by 0.05 and 0.18 eV in PBEsol. Its other charges were started only there, and on another site its levels may differ.", "VASP then ran HSE06 on three of the defect's structures and on the perfect cell, with the atoms held. Those are the states that were stable in r²SCAN or might become so, and the hybrid hasn't tested any other charge. The valence-band top is the perfect cell's highest level, moved by r²SCAN's step from its k-point to the true top, and the gap of 1.7 eV is HSE06's by our DFT code.", "As the Fermi level rises through the gap, the defect's charge goes from 0 to −1. (0/−1) lies 0.31 eV above the valence-band top and 1.39 eV below the conduction-band bottom. No positive state was found to be stable in the gap (but no starting structure put a second hole into the first one's distortion).", "Counting from the valence-band top, the study from r²SCAN's energies, in the same gap, has (0/−1) at 0.34 eV. That study's energy at a charge of 0 isn't plain r²SCAN's, whose self-interaction tends to spread a carrier. The trapped hole's energy is taken from its orbital, as calculated in the same structure without that carrier.", "At a charge of −1, it has 1 Ge at 1.83 Å, 2 Cu at 2.02 Å and 2 Sr at 2.85 to 2.89 Å, where Se had 1 Ge at 2.39 Å, 2 Cu at 2.45 Å and 2 Sr at 3.19 Å. At a charge of 0, with one unpaired electron and 68% of the atoms' spin on two Cu and one N, it has 1 Ge at 1.85 Å, 2 Cu at 1.98 Å and 2 Sr at 3.01 to 3.07 Å, where Se had 1 Ge at 2.39 Å, 2 Cu at 2.45 Å and 2 Sr at 3.19 Å.", "With self-interaction taken out, the study in r²SCAN traps a hole 0.34 eV from the valence-band top, at a charge of 0. Methods can differ by half an eV or more on such a carrier, even on one structure."]}, "run_times": {"this_property": ["Our DFT code, r²SCAN single point (16 atoms, 32 k-points): 11 s on 4 vCPUs (Intel Xeon 6975P-C).", "Our DFT code, HSE06 single point with band energies (16 atoms, 63 k-points, bands at 3 k-points): 6.8 min on 16 vCPUs (Intel Xeon).", "Our DFT code, r²SCAN single point with band energies (16 atoms, 63 k-points, bands at 4 k-points): 29 s on 4 vCPUs (Intel Xeon).", "Our DFT code, r²SCAN DFPT Γ-point phonons, permittivity and Born charges with their ground state (16 atoms, 75 k-points, 320-point k-mesh for the density and further k-points of its own for the field's response): 8.2 min on 16 vCPUs (AMD EPYC).", "pydefect, finite-size charge corrections, 16 runs: 2 to 3 s each on 4 vCPUs, summing to 37 s.", "Its runs, timed or not, include those on the perfect crystal, and the semilocal search for the defect's structures."]}}